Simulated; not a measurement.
{"formula": "Hf5CN4", "space_group": "R-3m", "property": "electric field gradients and quadrupole couplings", "method": {"name": "r²SCAN", "program": "dft", "known_error": "In our tests on 74 crystals, 83 quadrupole couplings of various elements lay typically 10% from the measured ones, and within 25% four times in five, though small ones can be far off."}, "notes": ["The gradients are for atoms at rest. Vzz is the tensor's principal value of largest size. A coupling is the size of eQVzz/h, for the isotope's tabulated quadrupole moment Q (Stone, IAEA, INDC(NDS)-0833, 2021). A site's number counts its element's sites in the structure's order.", "Spin–orbit coupling is left out, which can move the gradients at and beside Hf. In our tests it moved some heavy elements' by next to nothing, and Bi's in Bi₂Se₃ by over half.", "The remaining notes are on the crystal's structure and ground state.", "Another structure of this formula, one from Alexandria in space group I4/m, lies 16 meV per atom below the crystal."], "caution": "Some of these results are doubtful; see the notes after them.", "structure": {"cell": {"a": 3.221, "c": 39.337}, "sites": [["Hf", "3a", 0, 0, 0], ["Hf", "6c", 0, 0, 0.1995], ["Hf", "6c", 0, 0, 0.3992], ["C", "3b", 0, 0, 0.5], ["N", "6c", 0, 0, 0.0984], ["N", "6c", 0, 0, 0.2999]], "relaxed_in": "r²SCAN", "starting_structure": "a calculated one, made by putting other elements into a structure from the Materials Project or the Crystallography Open Database and relaxing it with the learned potential PET-OMat"}, "values": {"sites": {"Hf1": {"Vzz_1e21_V_per_m2": 0.29, "asymmetry": 0.0, "isotope": "177Hf", "quadrupole_coupling_size_MHz": 23.6, "highest_NQR_line_MHz": 5.06}, "Hf2": {"Vzz_1e21_V_per_m2": 1.49, "asymmetry": 0.0, "isotope": "177Hf", "quadrupole_coupling_size_MHz": 121, "highest_NQR_line_MHz": 26.0}, "Hf3": {"Vzz_1e21_V_per_m2": 1.26, "asymmetry": 0.0, "isotope": "177Hf", "quadrupole_coupling_size_MHz": 103, "highest_NQR_line_MHz": 22.1}, "C": {"Vzz_1e21_V_per_m2": 0.37, "asymmetry": 0.0}, "N1": {"Vzz_1e21_V_per_m2": -0.28, "asymmetry": 0.0, "Vzz_axis": "along c", "isotope": "14N", "quadrupole_coupling_size_MHz": 0.14, "highest_NQR_line_MHz": 0.105}, "N2": {"Vzz_1e21_V_per_m2": -0.09, "asymmetry": 0.0, "Vzz_axis": "along c", "isotope": "14N", "quadrupole_coupling_size_MHz": 0.043, "highest_NQR_line_MHz": 0.032}}}, "ground_state": {"method": "r²SCAN", "program": "dft", "energy_above_hull_meV_per_atom": 28, "magnetic_order": "none"}, "notes_on_the_results": {"notes": ["By Löwdin's projections, N1's p orbital along the axis of Vzz holds 1.43 electrons, and the two across it 1.42 each on average; N2's p orbital along the axis of Vzz holds 1.42 electrons, and the two across it 1.42 each on average. These counts move charge from anions to cations, so they compare only between sites with like neighbours, and to about 0.03 electron. In our tests an imbalance of under 0.2 electron followed the gradient poorly.", "At Hf1, Hf2, Hf3 and C, a coarser mesh of k-points may change the gradient by up to a quarter, or by 0.04 × 10²¹ V/m² where it is small."]}, "run_times": {"this_property": ["r²SCAN single point with electric field gradients, 2 runs (10 atoms): 12 s (1,600 k-points) and 20 s (3,125 k-points) on 16 vCPUs (AMD EPYC).", "r²SCAN single point (10 atoms, 675 k-points): 24 s on 4 vCPUs (AMD EPYC).", "Together these used 10 vCPU-minutes."]}}